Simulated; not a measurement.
{"film": "amorphous In–Ga–Zn oxide (In:Ga:Zn = 3:2:1)", "defect": "an oxygen vacancy", "method": "Plane-wave PAW DFT in VASP 6.6.1, with the potentials In_d, Ga_d_GW, Zn, O and H, at 450 eV, in a periodic amorphous cell of about 72 metal atoms, made self-consistent at the one k-point (¼, ¼, ¼). Each run begins with a rough one in PBEsol, which in a charged cell gives a BRMIX warning, as it starts from neutral atoms. Every run is a single point at a structure that r²SCAN relaxed in our DFT code, in a cell that a learned potential had quenched. A defect's structure is a minimum from a search about one site. It needn't be the lowest there, nor its charge the stable one. The cell has one defect for about 100 O, and a uniform background cancels any charge. Its O are matched to the perfect film's by the least movement, which also names any vacant site, and a distance from the defect is from the nearest of that site and its H. r²SCAN and LAK are meta-GGAs, and HSE06 is a screened hybrid. A hyperfine coupling, as ESR or ENDOR sees it, is between the cell's one unpaired electron and a nucleus, with the atoms at rest, scalar relativity and no spin–orbit coupling. It has an isotropic (Fermi contact) part and a dipolar one, and its principal values include both. The core's polarisation is included for O, and left out for the metals. The nuclear g-factors are 5.586 for ¹H, −0.758 for ¹⁷O, 1.231 for ¹¹⁵In, 1.344 for ⁶⁹Ga and 0.350 for ⁶⁷Zn, from PySCF's table. An atom's spin is that within its own sphere, so the atoms' spins add up to less than one, and H's small sphere holds only about 37% of a neutral H atom's. The spread is the share of the atoms over which the spin lies, by the participation ratio of their spins' sizes. The pattern's standard deviation is that in field of all the ESR lines together, resolved splittings included, from the couplings of all the cell's In, Ga and H, taken as those isotopes, over all directions, at a g of 2 and in a much greater field. It isn't one line's width, and where one nucleus gives most of it, ESR may see separate lines. In, Ga and Zn count as bonded to O within 2.65, 2.35 and 2.5 Å, and to H within 2.45, 2.2 and 2.25, and H to O within 1.3.", "film's_making": "The film is modelled by 8 cubic, periodic and stoichiometric cells of 174 atoms, with no surface and no hydrogen of their own. A learned potential cooled each from a melt, at 10 K/ps from 1,900 to 700 K, at no pressure. r²SCAN relaxed the cells to zero pressure, though a cube keeps a shear stress of about 1 GPa, and aged them: it put a vacancy (neutral, and +2) or a proton at each O, or a hydride beside each metal atom, relaxed, undid that and relaxed again, and kept any form that was over 0.04 eV lower with no O–O or metal–metal bond. A wider search can still find lower ones. A sputtered or ALD film isn't made so, and its structure may differ.", "known_errors": "Such a form is almost never the stable one, and many sites have none. Of about 2,100, 99% lay over the mean of the two neighbouring charges in HSE06, and a neutral H atom by 1.7 to 3.2 eV. In eight small radicals in r²SCAN, each element's largest principal values were on average within 3% of those of PySCF with all electrons. In another, whose spin lies in a p orbital of O, r²SCAN's isotropic part there was 50% too large, and HSE06's 4%. At a Zn with spin in its d shell, the core's term that is left out can exceed the isotropic coupling. In six defects' cells in r²SCAN, four k-points moved the largest isotropic coupling by at most 3%, though in three the gap closed, so a larger cell, which wasn't tried, might not hold the electron so. LAK's and HSE06's values are at r²SCAN's structure, and would differ at their own. No second code has repeated a film.", "lab_check": "Against the largest principal values at ten nuclei, of interstitial Zn in ZnSe, H in CaF₂, muonium in MgO and the radicals ZnH, GaO and InO, HSE06's median miss was 5%, with eight within 30%, which passes our bars of 15% and three quarters. r²SCAN's was 5%, and LAK's 6%. But the only Ga and In among them, in GaO and InO, were 46 and 68% too small in HSE06, 30 and 44% in r²SCAN, and 10 and 12% in LAK. We found no measured coupling of a vacancy, or in a film.", "series": "Hyperfine couplings: oxygen vacancies in amorphous In–Ga–Zn oxide (In:Ga:Zn = 3:2:1)", "cell": {"name": "cell 5, site 109", "atoms_with_no_defect": "In36 Ga24 Zn12 O102", "side_Å": 12.98, "film's_density_g/cm³": 6.15}, "charge": "+1", "metals_about_the_vacant_site_in_the_perfect_film": "InGa2Zn", "electrons": "one more than O²⁻, OH⁻, H⁻ and H₂ need", "spin's_spread": {"r²SCAN": 0.049, "LAK": 0.049, "HSE06": 0.044}, "atom_with_the_most_spin_in_its_sphere": {"r²SCAN": "In 7", "LAK": "In 7", "HSE06": "In 7"}, "nuclei,_which_are_any_H_and_the_atoms_with_the_most_spin_or_contact_density": [{"nucleus": "¹¹⁵In of atom 7", "neighbours": "O at 2.11, 2.12, 2.13 and 2.23 Å; nearest metal Ga at 3.09 Å", "from_the_defect_Å": 1.96, "in_the_perfect_film": "O at 2.11, 2.11, 2.14, 2.17, 2.22 and 2.44 Å; nearest metal Ga at 2.92 Å", "moved_from_there_Å": 0.3, "spin_in_s,_p_and_d": {"r²SCAN": "0.056 0.072 0.011", "LAK": "0.058 0.078 0.009", "HSE06": "0.065 0.072 0.012"}, "isotropic_coupling_MHz": {"r²SCAN": 1672, "LAK": 1633, "HSE06": 1774}, "principal_values_MHz": {"r²SCAN": [1592, 1593, 1830], "LAK": [1549, 1550, 1801], "HSE06": [1689, 1691, 1943]}}, {"nucleus": "⁶⁹Ga of atom 39", "neighbours": "O at 1.83, 1.83 and 1.83 Å; nearest metal In at 3.06 Å", "from_the_defect_Å": 2.01, "in_the_perfect_film": "O at 1.84, 1.84, 1.85 and 1.88 Å; nearest metal Zn at 2.81 Å", "moved_from_there_Å": 0.2, "spin_in_s,_p_and_d": {"r²SCAN": "0.035 0.068 0.014", "LAK": "0.034 0.067 0.014", "HSE06": "0.035 0.070 0.015"}, "isotropic_coupling_MHz": {"r²SCAN": 639, "LAK": 637, "HSE06": 630}, "principal_values_MHz": {"r²SCAN": [588, 592, 738], "LAK": [582, 585, 743], "HSE06": [578, 581, 730]}}, {"nucleus": "¹⁷O of atom 123", "neighbours_(and_how_many_O_each_metal_has)": "In at 2.07 Å (4 O), In at 2.11 Å (4 O), In at 2.29 Å (6 O)", "from_the_defect_Å": 3.65, "in_the_perfect_film": "In at 2.05 Å (4 O), In at 2.11 Å (6 O), In at 2.28 Å (6 O)", "moved_from_there_Å": 0.13, "spin_in_s,_p_and_d": {"r²SCAN": "0.003 0.078 0.000", "LAK": "0.003 0.078 0.000", "HSE06": "0.004 0.077 0.000"}, "isotropic_coupling_MHz": {"r²SCAN": -27.3, "HSE06": -26.1}, "principal_values_MHz": {"r²SCAN": [-12.3, -12.6, -57.0], "LAK": [-16.0, -16.3, -57.8], "HSE06": [-11.0, -11.4, -56.0]}}, {"nucleus": "¹⁷O of atom 165", "neighbours_(and_how_many_O_each_metal_has)": "Ga at 1.83 Å (3 O), Ga at 2.10 Å (6 O), In at 2.17 Å (4 O), In at 2.36 Å (6 O)", "from_the_defect_Å": 3.2, "in_the_perfect_film": "Ga at 1.84 Å (4 O), Ga at 2.08 Å (6 O), In at 2.13 Å (4 O), In at 2.39 Å (6 O)", "moved_from_there_Å": 0.13, "spin_in_s,_p_and_d": {"r²SCAN": "0.004 0.063 0.000", "LAK": "0.004 0.066 0.000", "HSE06": "0.004 0.060 0.000"}, "isotropic_coupling_MHz": {"r²SCAN": -31.5, "LAK": -34.9, "HSE06": -29.9}, "principal_values_MHz": {"r²SCAN": [-18.4, -18.8, -57.2], "LAK": [-22.1, -22.5, -60.2], "HSE06": [-17.4, -17.7, -54.6]}}, {"nucleus": "¹¹⁵In of atom 26", "neighbours": "O at 2.03, 2.07, 2.11 and 2.17 Å; nearest metal Ga at 3.24 Å", "from_the_defect_Å": 4.17, "in_the_perfect_film": "O at 2.04, 2.05, 2.13 and 2.13 Å; nearest metal Ga at 3.27 Å", "moved_from_there_Å": 0.17, "spin_in_s,_p_and_d": {"r²SCAN": "-0.001 -0.002 0.000", "LAK": "-0.002 -0.003 -0.001", "HSE06": "-0.001 -0.002 0.000"}, "isotropic_coupling_MHz": {"r²SCAN": -36.4, "LAK": -45.0, "HSE06": -34.4}, "principal_values_MHz": {"r²SCAN": [-34.8, -36.5, -37.8], "LAK": [-43.0, -45.5, -46.5], "HSE06": [-32.8, -34.5, -35.9]}}, {"nucleus": "¹¹⁵In of atom 13", "neighbours": "O at 2.13, 2.17, 2.23, 2.25, 2.27 and 2.29 Å; nearest metal Ga at 3.16 Å", "from_the_defect_Å": 5.07, "in_the_perfect_film": "O at 2.11, 2.16, 2.20, 2.26, 2.27 and 2.28 Å; nearest metal In at 3.00 Å", "moved_from_there_Å": 0.05, "spin_in_s,_p_and_d": {"r²SCAN": "0.001 0.000 0.001", "LAK": "0.001 0.000 0.000", "HSE06": "0.001 0.000 0.000"}, "isotropic_coupling_MHz": {"r²SCAN": 32.2, "LAK": 24.4, "HSE06": 30.5}, "principal_values_MHz": {"r²SCAN": [31.0, 31.4, 34.2], "LAK": [23.2, 23.6, 26.3], "HSE06": [29.4, 29.7, 32.5]}}], "ESR_pattern's_standard_deviation_mT": {"whole": {"r²SCAN": 173.9, "LAK": 170.1, "HSE06": 184.3}, "without_the_nucleus_that_adds_most": {"r²SCAN": 26.5, "LAK": 26.4, "HSE06": 26.0}}, "run_times": ["r²SCAN single point with spin, and hyperfine couplings, in VASP (173 atoms): 1,675 s on 16 vCPUs (Intel Xeon).", "LAK single point with spin, and hyperfine couplings, in VASP (173 atoms): 1,629 s on 16 vCPUs (AMD EPYC).", "HSE06 single point with spin, and hyperfine couplings, in VASP (173 atoms): 3,563 s on 32 vCPUs (AMD EPYC)."]}